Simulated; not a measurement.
{"formula": "NaSr2WO6", "space_group": "P2_1/c", "property": "relaxed structure and formation energy", "method": {"name": "r²SCAN", "program": "dft", "known_error": "On oxides and halides in our tests, it missed measured formation enthalpies by 0.07 eV per atom and volumes by 1% on average. Its competing phases and elements may have used any of our builds. Put on one zero, their energies agreed within 0.13 meV per atom in nine of ten, but about one magnetic run in fifty ended in another state."}, "notes": ["A learned potential took the relaxation's first steps, and DFT finished it. No distortion of lower symmetry was looked for, except any that an order of spins or orbitals brings, so the crystal may be unstable against one.", "The values with spin–orbit coupling rest on a further run, with no atom moved and the spins started along c. All the others leave it out.", "The hull is built from a list of measured and predicted phases of these elements, in the same method. Most of those were relaxed by a learned potential and then loosely by DFT, which in a few left the potential's cell as it was.", "In our tests the cohesive energies of 22 transition metals missed by 0.4 eV per atom on average, and a compound carries its elements' errors in proportion.", "A label such as O1 counts that element's sites, in the structure's order.", "The formation energy is relative to bcc Na, fcc Sr (ferromagnetic in r²SCAN, unlike the real metal; the moments lower that metal by about 8 meV per Sr atom), bcc W and O₂ molecules.", "Our list of phases has no other structure of this formula, so none was compared.", "Without a U, r²SCAN can turn an insulating oxide or halide with moments into a metal.", "r²SCAN can give a metal moments that are too large, or that the real one lacks, and can choose the wrong order."], "caution": "Some of these results are doubtful; see the notes after them.", "structure": {"cell": {"a": 5.73, "b": 5.989, "c": 9.822, "beta": 124.43}, "sites": [["Na", "2a", 0, 0, 0], ["Sr", "4e", 0.2272, 0.0583, 0.7444], ["W", "2d", 0.5, 0, 0.5], ["O", "4e", 0.1898, 0.1781, 0.4594], ["O", "4e", 0.2716, 0.7354, 0.4468], ["O", "4e", 0.3675, 0.0329, 0.2735]], "relaxed_in": "r²SCAN", "before_relaxation": {"source": "a calculated one from the Alexandria database", "space_group": "P2_1/c", "cell": {"a": 5.826, "b": 6.078, "c": 10.007, "beta": 124.4}, "sites": [["Na", "2a", 0, 0, 0], ["Sr", "4e", 0.2271, 0.0577, 0.744], ["W", "2d", 0.5, 0, 0.5], ["O", "4e", 0.1869, 0.1785, 0.4576], ["O", "4e", 0.2676, 0.7361, 0.4393], ["O", "4e", 0.3764, 0.0412, 0.2755]]}}, "values": {"formation_energy_eV_per_atom": -2.56, "energy_above_hull_meV_per_atom": 81, "cohesive_energy_eV_per_atom": 5.53, "band_gap_eV": 0.0, "states_at_fermi_level_per_eV_per_atom": 0.15, "unenhanced_sommerfeld_coefficient_mJ_per_K2_per_mol_of_atoms": 0.36, "density_g_per_cm3": 5.71, "volume_Å3_per_atom": 13.9, "magnetic_order": "ferromagnetic", "kind_of_order_is_decided_in_this_method": false, "net_moment_μB_per_formula_unit": 1.0, "formation_energy_with_spin_orbit_eV_per_atom": -2.555, "band_gap_with_spin_orbit_eV": 0.0, "states_at_fermi_level_with_spin_orbit_per_eV_per_atom": 0.16, "dimensions_of_bonding": 3, "is_polar": false, "nearest_neighbours_Å": {"W–O": 1.91, "Na–O": 2.3, "Sr–O": 2.49}, "neighbours": {"Na": "6 O (2 at 2.30, 2 at 2.36 and 2 at 2.37 Å) [NaO₆ octahedron, angles 86 to 94°]", "Sr": "8 O at 2.49 to 2.95 Å [1 more O at 3.36 Å]", "W": "6 O (4 at 1.91 and 2 at 1.93 Å) [WO₆ octahedron]", "O1": "1 W at 1.91 Å, 1 Na at 2.36 Å and 3 Sr (1 at 2.51, 1 at 2.74 and 1 at 2.78 Å)", "O2": "1 W at 1.93 Å, 1 Na at 2.37 Å and 3 Sr (1 at 2.56, 1 at 2.67 and 1 at 2.95 Å)", "O3": "1 W at 1.91 Å, 1 Na at 2.30 Å and 2 Sr at 2.49 and 2.54 Å"}, "shortest_distances_of_other_pairs_Å": {"Na–Sr": 3.3, "Sr–W": 3.36}, "lowest_mixture_of_other_formulas": [{"formula": "Sr2WO5", "space_group": "C2/m", "share_of_atoms": 0.6, "formation_energy_eV_per_atom": -2.97, "structure_is_from": "our own calculations"}, {"formula": "Na4WO5", "space_group": "P-1", "share_of_atoms": 0.25, "formation_energy_eV_per_atom": -2.176, "structure_is_from": "the Materials Project"}, {"formula": "SrO2", "space_group": "C2/c", "share_of_atoms": 0.15, "formation_energy_eV_per_atom": -2.097, "structure_is_from": "OQMD"}], "energy_above_that_mixture_meV_per_atom": 81}, "notes_on_the_results": {"notes": ["The states at the Fermi level are averaged over about 0.1 eV. Its bands overlap so little that this average may be what gives it most of them, so they and the Sommerfeld coefficient are only rough.", "Through its 6 O, Na shares faces with 2 Sr, edges with 4 Sr, and corners with 2 Sr and 6 W. Through its 8 O, Sr shares faces with 1 Na and 1 W, edges with 2 Na, 4 Sr and 2 W, and corners with 1 Na, 6 Sr and 1 W. Through its 6 O, W shares faces with 2 Sr, edges with 4 Sr, and corners with 6 Na and 2 Sr.", "The SrO₂ in the mixture lies 9 meV per atom below a measured form, which is in space group I4/mmm (COD 1010114).", "The magnetic order is undecided, since the lowest states are too close to rank with confidence.", "Any gap is under 0.05 eV, as the valence and conduction bands touch or nearly do. They are at most 0.04 eV apart.", "With spin–orbit coupling any gap is at most 0.04 eV."]}, "run_times": {"relaxation_and_ground_state": ["The learned potential PET-MAD, first guess at the structure, which DFT may not use (20 atoms): 9 s on 4 vCPUs (AMD EPYC).", "r²SCAN single point, 2 runs (20 atoms): 14 s (72 k-points, light settings) and 36 s (36 k-points, spin-polarised) on 4 vCPUs (Intel Xeon).", "r²SCAN single point, 56 runs (spin-polarised): from 9 s (20 atoms, 72 k-points, light settings) to 64 s (40 atoms, 168 k-points) on 16 vCPUs, summing to 24 min.", "r²SCAN relaxation (20 atoms, 150 k-points, spin-polarised, 5 steps): 27 s on 16 vCPUs (Intel Xeon).", "r²SCAN single point with band energies, 4 runs (20 atoms, 336 k-points, spin-polarised): from 34 s (bands at 40 k-points) to 96 s (bands at 258 k-points) on 16 vCPUs (Intel Xeon), summing to 3.5 min.", "r²SCAN single point with density of states (20 atoms, 80 k-points, 640-point k-mesh for the density of states, spin-polarised): 46 s on 16 vCPUs (Intel Xeon).", "r²SCAN+SOC single point with density of states (20 atoms, 80 k-points, 640-point k-mesh for the density of states): 14 min on 16 vCPUs (Intel Xeon).", "r²SCAN+SOC single point with band energies (20 atoms, 80 k-points, bands at 20 k-points): 25 s on 16 vCPUs (AMD EPYC).", "Together these used 11 vCPU-hours."]}}